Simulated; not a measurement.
{"formula": "LiMn3Cl8", "space_group": "C2/m", "property": "magnetic ground state among collinear orders", "method": {"name": "r²SCAN+U+rVV10 (U = 1.7 eV on Mn)", "program": "dft", "known_error": "On oxides and halides with a U in our tests, it told rightly whether a magnet has a net moment or is an antiferromagnet in 158 of 184, missed measured ordered moments by 0.3 μB on average, and gave an order to 10 of 11 that really have none. Its competing phases and elements may have used any of our builds. Put on one zero, their energies agreed within 0.13 meV per atom in nine of ten, but about one magnetic run in fifty ended in another state."}, "notes": ["The moments are spins alone, and a site's is that within a sphere whose radius is about 0.4 of its atom's shortest bond.", "A label such as Mn1 counts that element's sites, in the structure's order.", "The polarisation is averaged over about 0.1 eV."], "caution": "Some of these results are doubtful; see the notes after them.", "values": {"magnetic_order": "ferromagnetic", "kind_of_order_is_decided_in_this_method": false, "net_moment_μB_per_formula_unit": 14.0, "magnetisation_T": 0.62, "site_moments_μB": {"Mn1": 3.99, "Mn2": 4.41, "Cl2": 0.08}, "spin_polarisation_at_fermi_level_percent": 100, "whole_band_gap_of_the_insulating_spin_eV": 4.15, "list_of_orders": [{"order": "parallel spins", "energy_meV_per_magnetic_atom": 0}, {"order": "spins opposed in none of the Mn2–Mn2 pairs at 3.59 Å, half of the Mn1–Mn2 pairs at 3.65 Å, half at 6.10 Å and all of the Mn2–Mn2 pairs at 6.22 Å", "energy_meV_per_magnetic_atom": 2.8}, {"order": "spins opposed in all of the Mn2–Mn2 pairs at 3.59 Å, half of the Mn1–Mn2 pairs at 3.65 Å, half at 6.10 Å and none of the Mn2–Mn2 pairs at 6.22 Å", "energy_meV_per_magnetic_atom": 3.7}]}, "structure": {"cell": {"a": 12.719, "b": 7.19, "c": 7.03, "beta": 124.9}, "sites": [["Li", "2a", 0, 0, 0], ["Mn", "2b", 0, 0.5, 0], ["Mn", "4e", 0.25, 0.25, 0], ["Cl", "4i", 0.2418, 0, 0.2315], ["Cl", "4i", 0.2482, 0, 0.7472], ["Cl", "8j", 0.0031, 0.2673, 0.7664]], "relaxed_in": "r²SCAN+U+rVV10 (U = 1.7 eV on Mn)", "starting_structure": "a calculated one from the Alexandria database"}, "ground_state": {"method": "r²SCAN+U+rVV10", "program": "dft", "energy_above_hull_meV_per_atom": 11}, "notes_on_the_results": {"notes": ["By their coarse meshes of k-points, the list's energies can be several meV off.", "The magnetic order is undecided, since the lowest states are too close to rank with confidence. One of them has a net moment of 4.2 μB per formula unit, and the values are for another.", "This is the lowest state found from 16 collinear starts. The list's distances and energies, per Mn, are from rougher runs with fewer k-points, on the structure relaxed from parallel spins. With the two compared states relaxed and with the full k-points, the best other state (spins opposed in all of the Mn2–Mn2 pairs at 3.59 Å, half of Mn1–Mn2 at 3.65 Å, half at 6.10 Å and all of Mn2–Mn2 at 6.22 Å) lies 2.5 meV per Mn higher. The list leaves out further states, from +3.9 up.", "The electrons with a U may settle in several states, and this is the lowest that a search found in this cell.", "The ground state's Fermi level lies about 0.4 eV below a gap of about 2.6 eV, with 1 hole between them for every 12 atoms. It is a half-metal, with its gap in the minority spin.", "The crystal comes out as a metal with its U, which suits insulators: a U favours moments, and an order of charges or orbitals that would open a gap can be missed."]}}